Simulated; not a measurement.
{"formula": "Sc3In7", "space_group": "C2/m", "property": "orbital make-up of the electronic states", "method": {"name": "r²SCAN, with Löwdin's projections of the states", "program": "our DFT code", "known_error": "In our tests on 61 crystals, our DFT code and VASP agreed within 0.05 eV on a centre and 1 point on a share nine times in ten, but another choice of orbitals often changes a share by 10 to 60% of itself, and typically moves a centre by 0.1 eV, or by 0.3 for an early metal's d and 0.7 for a metal's p."}, "notes": ["Our DFT code projects the states on free atoms' orbitals, made orthogonal by Löwdin's method, and our own script averages over energy, so counts and shares are approximate.", "A shell's centre is the mean energy of the middle 80% of its filled states, over all its element's atoms, and its marks are the means around their 10% and 90% points. Its count includes its share of the bonds, so a formally empty shell has one too.", "Energies are from the Fermi level, and states are counted down to −17 eV. A shell may have gaps between its marks, so its centre is a mean and needn't be a level. Weight in a distant band can pull a mark far out, and the centre too.", "Densities of states are of both spins, and are converged to about 5%, except beside narrow peaks and in dips. Those at the Fermi level are averaged over about 0.1 eV, so beside a steep edge they take in its tail.", "The rest of the states lies in shells that aren't named, such as most elements' outer s, or in no orbital, as between the atoms. Most metals' empty p shells aren't projected on, so their neighbours' counts and shares take in part of that weight.", "The d shell of Sc is wide enough to take in part of the neighbours' states, so its weight in the filled states and at the Fermi level can be too high.", "These states are calculated without spin–orbit coupling, which would split In 5p."], "values": {"filled_shells": {"Sc 3d": {"electrons_per_atom": 2.0, "centre_eV": -1.5, "lower_mark_eV": -4.9, "upper_mark_eV": -0.2}, "In 5s": {"electrons_per_atom": 1.1, "centre_eV": -5.56, "lower_mark_eV": -8.7, "upper_mark_eV": -1.8}, "In 5p": {"electrons_per_atom": 2.1, "centre_eV": -3.17, "lower_mark_eV": -7.4, "upper_mark_eV": -0.7}}, "states_at_the_fermi_level_per_eV_per_atom": 0.51, "mean_states_per_eV_per_atom_in_ranges_from_the_fermi_level": {"−1.5 to 0 eV": 0.55, "−0.3 to 0 eV": 0.55, "0 to 0.3 eV": 0.44, "0 to 1.5 eV": 0.52}, "shares_at_the_fermi_level_percent": {"Sc 3d": 57, "In 5p": 33, "In 5s": 6, "the rest": 3}, "states_at_the_fermi_level_per_eV_per_atom_of_its_element": {"Sc 3d": 0.97, "In 5s": 0.047, "In 5p": 0.24}}, "structure": {"cell": {"a": 16.504, "b": 4.421, "c": 6.305, "beta": 99.59}, "sites": [["Sc", "2a", 0, 0, 0], ["Sc", "4i", 0.1882, 0, 0.5992], ["In", "2c", 0, 0, 0.5], ["In", "4i", 0.2085, 0, 0.1159], ["In", "4i", 0.3917, 0, 0.7042], ["In", "4i", 0.4056, 0, 0.198]], "relaxed_in": "r²SCAN", "starting_structure": "a calculated one from the Alexandria database"}, "ground_state": {"method": "r²SCAN", "program": "our DFT code", "energy_above_hull_meV_per_atom": 10, "magnetic_order": "none"}, "notes_on_the_results": {"notes": ["Within 1.5 eV of the Fermi level the density of states, per eV and atom and averaged over about 0.1 eV, is highest (0.84) at the upper end of that range. Within 1.5 eV of the Fermi level it is lowest (0.41) at +0.25 eV."]}, "run_times": {"this_property": ["Our DFT code, r²SCAN single point with density of states (10 atoms, 384 k-points, 2,816-point k-mesh for the density of states): 58 s on 16 vCPUs (AMD EPYC)."]}}